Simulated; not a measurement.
{"formula": "Sb2Te3", "space_group": "R-3m", "property": "the elastic constants, and the bulk, shear and Young's moduli, in a hybrid", "method": {"name": "small strains in a hybrid, starting from the crystal as relaxed in PBE0", "program": "dft", "run_in": "PBE0", "as_run": ["The DFT code strained the relaxed crystal in PBE0. Its stresses are corrected for a coarse k-mesh by runs of r²SCAN."], "by_quantity": ["bulk modulus: PBE0, Hill's mean"], "in_general": "The crystal is strained slightly along each independent direction, in the hybrid that relaxed it and its own magnetic order. Each cell's atoms are relaxed on a coarse k-mesh, and r²SCAN's change of stress on a fine one corrects for that, except in a magnetic or correlated insulator, or where a strain nearly closes r²SCAN's gap. The moduli are Hill's means at 0 K. The DFT code relaxes the crystal and each strained cell's atoms, and gives the stresses. Our own scripts combine them and fit the constants."}, "notes": ["The DFT code strained the relaxed crystal in PBE0. Its stresses are corrected for a coarse k-mesh by runs of r²SCAN."], "caution": "Some of these results are doubtful; see the notes after them.", "structure": {"cell": {"a": 4.268, "c": 32.464}, "sites": [["Sb", "6c", 0, 0, 0.3944], ["Te", "3a", 0, 0, 0], ["Te", "6c", 0, 0, 0.2206]], "relaxed_in": "PBE0", "starting_structure": "a measured one from the Crystallography Open Database"}, "values": {"bulk_modulus_in_GPa": 16, "shear_modulus_in_GPa": 10, "Young's_modulus_in_GPa": 25}, "notes_on_the_results": {"notes": ["Elastic constants in GPa (atoms relaxed under strains of about 1%, x along a and y in the plane of a and b): C₁₁ = 67.1, C₁₂ = 17.3, C₁₃ = 6.4, C₃₃ = 9.8, C₄₄ = 4.1, C₁₄ = −2.3.", "A polycrystal, by Hill's mean: bulk modulus 16.1 GPa, shear modulus 10.3 GPa, Young's modulus 25.5 GPa, Poisson's ratio 0.24. The crystal is so anisotropic that the mean is only a rough guide, since Reuss's and Voigt's bounds put the bulk modulus between 9.5 and 22.7 GPa and the shear modulus between 6.4 and 14.2 GPa.", "Held at the hybrid's lattice and not its own, and with its atoms relaxed, r²SCAN gives a bulk modulus of 20.6 GPa and a shear modulus of 13.2 GPa."]}, "run_times": {"this_calculation": ["r²SCAN relaxation in a fixed cell for the elastic constants (5 atoms, 392 k-points, 4 steps): 31 s on 4 vCPUs (AMD EPYC).", "r²SCAN relaxation in a fixed cell for the elastic constants, 4 runs (5 atoms, 392 k-points): from 19 s (4 steps) to 52 s (6 steps) on 16 vCPUs, summing to 2.2 min.", "PBE0 relaxation in a fixed cell for the elastic constants, 4 runs (5 atoms, 50 k-points, 3 steps): 68 s to 2.7 min each on 16 vCPUs, summing to 7.8 min.", "r²SCAN single point for the elastic constants, 8 runs (5 atoms): from 3 s (50 k-points) to 11 s (392 k-points) on 4 vCPUs (AMD EPYC), summing to 53 s.", "Together these used 2.7 vCPU-hours."]}}